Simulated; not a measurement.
{"formula": "Ba3Rh2ZrO9", "space_group": "P6_3/mmc", "property": "band gap", "method": {"name": "HSE06, without phonons or spin–orbit coupling", "program": "The DFT code, with its own PAW data", "known_error": "In our one test on a magnet of a 4d or 5d metal HSE06's gap was about 2 eV wider than the measured one, and in 44 magnetic insulators of 3d metals it missed by 0.7 eV on average."}, "notes": ["An atomic sphere holds only a third to three quarters of a 4d or 5d ion's spin.", "The remaining notes are on the crystal's structure and ground state.", "Without a U, r²SCAN can turn an insulating oxide or halide with moments into a metal.", "r²SCAN can give a metal moments that are too large, or that the real one lacks, and can choose the wrong order."], "caution": "Some of these results are doubtful; see the notes after them.", "structure": {"cell": {"a": 5.799, "c": 14.375}, "sites": [["Ba", "2b", 0, 0, 0.25], ["Ba", "4f", "1/3", "2/3", 0.0928], ["Rh", "4f", "1/3", "2/3", 0.6606], ["Zr", "2a", 0, 0, 0], ["O", "6h", 0.5131, 0.0262, 0.25], ["O", "12k", 0.1696, 0.3392, 0.5826]], "relaxed_in": "r²SCAN", "starting_structure": "a guess, made by putting other elements into another crystal's structure, and relaxing or resizing it with learned potentials"}, "values": {"band_gap_eV": 0.84, "gap_type": null, "least_direct_gap_eV": null, "sizes_of_the_largest_moments_within_atomic_spheres_μB": {"Rh": 0.64, "O": 0.11}}, "ground_state": {"method": "r²SCAN", "program": "dft", "energy_above_hull_meV_per_atom": 0, "band_gap_eV": 0.0, "magnetic_order": "ferromagnetic"}, "notes_on_the_results": {"notes": ["By itself the majority spin has a gap of 3.61 eV, and the minority spin one of 0.84.", "The band edges were sought over the whole zone, but the least direct gap wasn't.", "HSE06's state is the lowest that the DFT code found in a search among other orbitals, spin states and valences, in the ground state's cell and magnetic order.", "It lies 14 meV per atom below the state that HSE06 reaches without a search, which has no gap.", "Its electrons have less symmetry than the structure, which wasn't relaxed in that state.", "A distortion would probably widen the gap.", "The search can miss a lower state, and doesn't try orders of the charges or orbitals that need a larger cell.", "The gap is from a k-mesh of 50 points, and changes by under 1% on one of 147.", "HSE06 can hold up moments and open a false gap in a compound of a 4d or 5d metal that is really a metal, as many ruthenates and molybdates are.", "The structure was relaxed as a metal's, since r²SCAN leaves it no gap.", "The remaining notes are on the crystal's structure and ground state.", "The Rh ions lie on a symmetry axis and, by a rough count from the net moment, may have their d level partly filled, and no run started from a Jahn–Teller distortion that alternates from ion to ion. So r²SCAN could have missed a gap that needs such a distortion, or an order of the orbitals or charges.", "The ground state's Fermi level lies about 0.5 eV below a gap of about 1.6 eV, with 4 holes between them for every 30 atoms.", "The ground state leaves out spin–orbit coupling, which is strong on Rh, and can change or remove the moments, and with them the order and any gap."]}, "run_times": {"this_property": ["HSE06 single point (30 atoms, 50 k-points, spin-polarised): 92 s on 16 vCPUs (Intel Xeon).", "HSE06 search for a lower state of the electrons (30 atoms, 50 k-points, spin-polarised): 1.9 h on 16 vCPUs (Intel Xeon).", "HSE06 single point with a search for the band edges (30 atoms, 50 k-points, spin-polarised): 2.1 min on 16 vCPUs (Intel Xeon).", "HSE06 single point with a search for the band edges, on a denser k-mesh (30 atoms, 147 k-points, spin-polarised): 7.0 min on 16 vCPUs (Intel Xeon).", "Together these used 33 vCPU-hours."]}}